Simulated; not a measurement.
{"formula": "PdCuSi", "space_group": "P4/nmm", "property": "Bader charges", "method": {"name": "r²SCAN, with Bader's analysis of the density", "program": "our DFT code", "known_error": "In our tests on over 100 crystals, our DFT code's and VASP's mean charges of an element differed by 0.01 e in the median, and by about 0.3 e at most, in perchlorates, where our DFT code's match a calculation with all the electrons."}, "notes": ["A Bader charge is not an oxidation state: in a salt it's usually smaller, and in an alloy it also counts how the atoms share the space.", "Our own script averages the atoms' charges, and gives any maximum of the density on a bond between two like atoms of a non-metal or metalloid to those atoms.", "Electrons between the atoms, as in an electride, count as an atom's unless the density has a maximum there."], "values": {"mean_charges_e": {"Pd": -0.37, "Cu": 0.0, "Si": 0.37}, "mean_basin_volumes_Å3": {"Pd": 16.6, "Cu": 11.2, "Si": 12.3}}, "structure": {"origin_choice": 2, "cell": {"a": 3.558, "c": 6.322}, "sites": [["Pd", "2c", 0.25, 0.25, 0.3607], ["Cu", "2a", 0.75, 0.25, 0], ["Si", "2c", 0.25, 0.25, 0.7378]], "relaxed_in": "r²SCAN", "starting_structure": "a calculated one from the Alexandria database"}, "ground_state": {"method": "r²SCAN", "program": "our DFT code", "energy_above_hull_meV_per_atom": 103, "magnetic_order": "none"}, "run_times": {"this_property": ["Our DFT code, r²SCAN single point with Bader charges (6 atoms, 1,152 k-points): 32 s on 4 vCPUs (Intel Xeon)."]}}